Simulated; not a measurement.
{"formula": "MgCr2O4", "space_group": "Cmcm", "property": "magnetic ordering temperature, exchange couplings and magnons", "method": {"name": "r²SCAN linear response, with a classical Monte Carlo", "program": "The DFT code and UppASD 6.0.2"}, "notes": ["These values belong to the calculated collinear order, which may well not be the real one, and another order would have others.", "The spins are turned slightly, with all the electrons free to relax, and the energy is mapped on E = −Σ J e·e over pairs of unit vectors, so a positive J favours parallel spins.", "The response leaves out the U with which the crystal was relaxed.", "The model leaves out anisotropy, which can hold a collinear order against a small gain.", "The Curie–Weiss temperature is much rougher than an ordering temperature, and can have the wrong sign where couplings compete.", "A coupling's neighbours are the number of such pairs that an atom of its first site has, on average.", "With the same couplings, quantum spins S would have mean-field and Curie–Weiss temperatures (S + 1)/S times as large as these classical ones.", "The remaining notes are on the crystal's structure and ground state.", "A real form can lie above another if it is made at high pressure or temperature. DFT can also misrank two forms, as r²SCAN puts rutile above anatase, and hcp Co above bcc.", "In our tests on oxides, the gap in r²SCAN with a U missed measured ones by 0.5 eV on average, and was about as often too wide as too narrow.", "r²SCAN+U can choose the wrong magnetic order, or give one to a crystal that really has none."], "caution": "Some of these results are doubtful; see the notes after them.", "structure": {"cell": {"a": 2.839, "b": 9.535, "c": 9.691}, "sites": [["Mg", "4c", 0, 0.1121, 0.25], ["Cr", "8f", 0, 0.367, 0.0719], ["O", "4a", 0, 0, 0], ["O", "4c", 0, 0.4617, 0.25], ["O", "8f", 0, 0.2718, 0.6142]], "relaxed_in": "r²SCAN+U (U = 1 eV on Cr)", "starting_structure": "a calculated one from the Materials Project"}, "values": {"neel_temperature_K": null, "mean_field_temperature_K": null, "curie_weiss_temperature_K": -343, "model_keeps_the_order": false, "magnon_bandwidth_meV": null, "mean_spins_with_what_they_induce_μB": {"Cr": 2.92}, "chief_couplings": [{"pair": "Cr–Cr", "distance_Å": 2.84, "neighbours": 2, "spins": "opposed", "J_meV": -29.1}, {"pair": "Cr–Cr", "distance_Å": 2.89, "neighbours": 1, "spins": "parallel", "J_meV": -18.1}, {"pair": "Cr–Cr", "distance_Å": 2.99, "neighbours": 1, "spins": "opposed", "J_meV": -1.8}, {"pair": "Cr–Cr", "distance_Å": 2.99, "neighbours": 1, "spins": "parallel", "J_meV": 0.2}, {"pair": "Cr–Cr", "distance_Å": 3.45, "neighbours": 1, "spins": "parallel", "J_meV": 1.8}, {"pair": "Cr–Cr", "distance_Å": 4.05, "neighbours": 2, "spins": "opposed", "J_meV": -8.5}]}, "measured": ["Measured on MgCr2O4 (Fd-3m): Curie-Weiss temperature -400 K.", "Measured on MgCr2O4 (Fd-3m): Curie-Weiss temperature -346 K (from the magnetic susceptibility)."], "ground_state": {"method": "r²SCAN+U", "program": "dft", "energy_above_hull_meV_per_atom": 97, "magnetic_order": "antiferromagnetic"}, "notes_on_the_results": {"notes": ["In this calculation it is an insulator.", "All of one atom's couplings add up to: Cr +63.1 meV. In such a sum each counts as positive where it favours this order. The model fades them out between 7 and 14 Å, and each sum is of the faded ones, though the chief couplings are given whole. Pairs that the crystal's symmetry relates have different couplings in this order, which no Heisenberg model on a rigid lattice would give. The couplings are therefore averaged, and then add up to: Cr +61.2 meV. In the model, parallel spins lie 75 meV per spin above this order, with the structure held.", "Cooled in UppASD, the model ends in a spiral or canted state, 0.31 meV per spin below this order. That gain is 1.0% of the cooled state's energy. In that state the Cr–Cr pairs at 2.89 Å that are parallel in this order have a mean cosine of −1.00, and the Cr–Cr pairs at 4.05 Å that are opposed in this order have a mean cosine of +1.00. That is for the averaged couplings. With those that were calculated, a small turn lowers this order's energy.", "In a classical Monte Carlo (UppASD) the cooled state orders at 32 K, against 239 K in mean field. Since that state isn't the collinear order that was calculated, neither of its temperatures is given as a value. Couplings from small turns may not hold so far from the calculated order, so they suggest only that turning some spins would lower it. In two directions or three the order has next to no stiffness against a slow twist, since its couplings are weak there, or cancel. The Monte Carlo's figure then rests on what little holds the order together, and on the shape of the sample that was simulated, so it isn't given as a value. Whether and where the real crystal orders would also depend on quantum fluctuations and on the anisotropy, which is left out.", "The response is on a k-mesh of 90 points, with a smearing of 0.05 eV.", "For Cr, Mn, Fe and Ni, r²SCAN's couplings are usually too strong (judging by Alaei et al., arXiv:2504.15764). Classical spins order too low, which partly hides that in the temperature.", "The remaining notes are on the crystal's structure and ground state.", "The crystal lies 97 meV per atom above another structure of this formula, a measured one (COD 1543900) in space group Fd-3m.", "In rougher runs, whose k-points may differ, another magnetic order has nearly the lowest one's energy, and a gap in r²SCAN+U that is about 0.4 eV narrower."]}, "run_times": {"this_property": ["r²SCAN single point (28 atoms, 60 k-points, spin-polarised, light settings): 7 s on 16 vCPUs (AMD EPYC).", "r²SCAN single point with exchange couplings (28 atoms, 90 k-points, spin-polarised): 8.8 min on 16 vCPUs (Intel Xeon).", "UppASD, classical Heisenberg Monte Carlo temperature scan with the model's ground state (8 spins and 1,376 couplings per cell, supercells of some thousands of spins): 3.7 min on 2 vCPUs (AMD EPYC).", "Together these used 2.5 vCPU-hours."]}}